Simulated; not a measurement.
{"formula": "Ba4Mn2S4I5", "space_group": "C2", "property": "magnetic ground state among collinear orders", "method": {"name": "r²SCAN+rVV10", "program": "dft", "known_error": "On insulators without a U in our tests, it told rightly whether a magnet has a net moment or is an antiferromagnet in 124 of 135, missed measured ordered moments by 0.4 μB on average, and gave an order to 9 of 22 that really have none. Its competing phases and elements may have used any of our builds. Put on one zero, their energies agreed within 0.13 meV per atom in nine of ten, but about one magnetic run in fifty ended in another state."}, "notes": ["The moments are spins alone, and a site's is that within a sphere whose radius is about 0.4 of its atom's shortest bond.", "A label such as Mn2 counts that element's sites, in the structure's order.", "The values with spin–orbit coupling rest on a further run, with no atom moved and the spins started along c. All the others leave it out.", "Without a U, the gap in r²SCAN+rVV10 of a compound with moments on an open d shell can be several times too narrow."], "caution": "Some of these results are doubtful; see the notes after them.", "structure": {"cell": {"a": 19.383, "b": 5.239, "c": 13.589, "beta": 134.46}, "sites": [["Ba", "4c", 0.0622, 0, 0.3098], ["Ba", "4c", 0.2472, 0.0071, 0.8092], ["Mn", "2a", 0, 0.2496, 0], ["Mn", "2a", 0, 0.7487, 0], ["S", "4c", 0.0918, 0.489, 0.191], ["S", "4c", 0.1068, 0.009, 0.0253], ["I", "2b", 0, 0.0052, 0.5], ["I", "4c", 0.1288, 0.5109, 0.8331], ["I", "4c", 0.1994, 0.4982, 0.5666]], "relaxed_in": "r²SCAN+rVV10", "starting_structure": "a calculated one, made by putting other elements into a structure from the Materials Project or the Crystallography Open Database and relaxing it with the learned potential PET-OMat"}, "values": {"magnetic_order": "ferrimagnetic", "kind_of_order_is_decided_in_this_method": false, "net_moment_μB_per_formula_unit": 1.0, "magnetisation_T": 0.024, "site_moments_μB": {"Mn2": 3.6, "Mn1": -2.92, "S2": 0.03}, "with_spin_orbit": {"sizes_of_spin_moments_μB": {"Mn": {"from": 2.92, "to": 3.59}}, "net_spin_moment_μB_per_formula_unit": 1.0}, "without_it_on_the_same_k_points": {"sizes_of_spin_moments_μB": {"Mn": {"from": 2.92, "to": 3.6}}, "net_spin_moment_μB_per_formula_unit": 1.0}, "list_of_orders": [{"order": "spins opposed in all of the Mn1–Mn2 pairs at 2.62 Å and half at 9.70 Å", "energy_meV_per_magnetic_atom": -451}, {"order": "the ground state's order (spins opposed in all of the Mn1–Mn2 pairs at 2.62 Å and all at 9.70 Å)", "energy_meV_per_magnetic_atom": -451}, {"order": "spins opposed in half of the Mn1–Mn2 pairs at 2.62 Å and half at 9.70 Å", "energy_meV_per_magnetic_atom": -274}, {"order": "parallel spins", "energy_meV_per_magnetic_atom": 0}]}, "ground_state": {"method": "r²SCAN+rVV10", "program": "dft", "energy_above_hull_meV_per_atom": 19}, "notes_on_the_results": {"notes": ["By their coarse meshes of k-points, the list's energies can be several meV off.", "The crystal's relaxation began in space group I4/m with 15 atoms in the primitive cell, and didn't keep that symmetry.", "The magnetic order is undecided, since the states that were compared may fill their orbitals differently. The values are for the one that ends lowest. Spins are opposed in all of the Mn1–Mn2 pairs at 2.62 Å.", "This is the lowest state found from 22 collinear starts. The list's distances and energies, per Mn, are from rougher runs with fewer k-points, on one structure close to the final one. With the two compared states relaxed and with the full k-points, this state lies 340 meV per Mn below parallel spins. The list leaves out further states. In the list, the state at 0 is a metal.", "The starting structure's symmetry leaves electrons in a partly filled degenerate level, so strains that split it were tried too, and led to this state. Parallel spins weren't found with it split alike, so the difference between the two isn't a coupling of spins alone."]}}